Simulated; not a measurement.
{"material": "amorphous SiO₂/largely crystalline HfO₂ with an oxide layer of 75% La and 25% Al", "family": "dipole layers between amorphous silica and largely crystalline hafnia", "design": {"dopant": "La", "codopant": "Al", "share": 25}, "added_cations_1e14_per_cm2": {"Al": 1.81, "La": 5.44}, "method": "Learned potentials made this structure. NEP89 quenched the two films, and PET-MAD relaxed them, and then, with every mass set to 25 u, melted the middle of the stack at 5000 K, held it at 3200 K for 4.5 ps, cooled it to 1400 K in 9 ps and then to 100 K, and relaxed it. r²SCAN at 500 eV (PAW, Γ point, dipole correction) then relaxed it for up to 12 steps, towards 0.12 eV/Å. Atoms tagged 0 stayed where the potentials put them, and those tagged 2 moved as one body. The undoped stacks' and crystalline oxides' values were calculated beforehand in the DFT code, with the same PAW files. A threshold shift is the vacuum step of a blank, which is the same stack with a layer of HfO₂, less this stack's.", "check_against_measurements": "This method missed its check: for six elements, differences between mean shifts were 0.32 V off, where 0.25 was allowed and predicting no change gives 0.44. That supports a large change's direction, and not its size. The other quantities are unchecked. Measured with Al alone, in other stacks: +40 mV for each 10¹⁴/cm² (Suarez-Segovia et al., IEEE Electron Device Letters), and +0.12 V for 0.56 nm of its oxide (Zheng et al., IEEE Transactions on Electron Devices, 2022).", "limits": "There is no silicon channel, gate metal or fixed charge, and the layer was put at the interface by hand. The potentials have no explicit long-range electrostatics. PET-MAD's energies favour large dipoles more than r²SCAN's do, so it probably exaggerates differences between layers. The slab's free faces can set its gap. The melt's height is fixed by an assumed volume for each oxide, which the added thickness mostly repeats.", "note": "This is one small glass. Its step scatters from glass to glass by 0.6 to 1.2 V, depending on the layer, so only the mean of many is a prediction. A state's shares are as the DFT code divides it among the atoms, and another division would give other shares.", "zero_of_the_shifts": "The blank only adds HfO₂ to HfO₂, which should shift nothing, yet its vacuum step lies 0.26 ± 0.05 V from that of the stack with no layer, for an unknown cause. So the zero of these shifts is unsure by about that much, and those from the blank were mostly more negative than the measured ones.", "threshold_shift_of_all_cells_V": {"mean": -0.486, "standard_error": 0.073, "cells": 128, "mean_from_the_stack_with_no_layer": -0.221}, "r2SCAN": {"vacuum_step_hafnia_less_silica_eV": -2.062, "slab_gap_eV": 3.529, "highest_filled_state_shares": {"O": 0.94, "Si": 0.03, "Hf": 0.0, "La": 0.03, "Al": 0.0}, "lowest_empty_state_shares": {"O": 0.4, "Si": 0.0, "Hf": 0.59, "La": 0.01, "Al": 0.0}, "threshold_shift_V": 0.971, "largest_force_left_eV_per_angstrom": 0.112, "dopants": {"Al": {"effective_coordination_number": 4.48, "oxygen_bond_angstrom": 1.82, "share_of_its_oxygens_on_Si": 0.56, "share_of_its_oxygens_on_Hf": 0.56}, "La": {"effective_coordination_number": 5.11, "oxygen_bond_angstrom": 2.42, "share_of_its_oxygens_on_Si": 0.5, "share_of_its_oxygens_on_Hf": 0.62}}, "Si_O_Si_bridges": 39, "oxygens_on_one_Si": 18, "O_O_bonds": 0}, "structure_from_the_learned_potentials": {"cell_angstrom": [10.5, 10.5, 30.0], "elements": "O O O Si O O Si Si O O O O O O Si O O Si Si O O O Si O O Si Si Si Si O O O Si Si O O O O O O O O O Si O Si O O O O O O Si Si Si O Si O Si O Si O O Si O Si Si O O O O O O O Hf Hf O O O Hf O O O Hf O Hf Hf O O O O Hf O Hf O O Hf O Hf O Hf O O Hf O Hf O O O O O O Hf O O O O Hf Hf Hf O O O O O Hf O Hf O O O Hf Hf Hf O O Hf O Hf O O O O O O La La O O La O Al O La O O O La O O O La O Al", "tags": "01010100010011000111100111110000001010000111001100110011100000001111001121211112211112222111111121111222212212222111221122211112121121122122112111111111111111111111", "positions_angstrom": [[1.491, 1.993, 9.117], [4.044, 2.276, 10.447], [9.067, 2.102, 5.611], [5.853, 9.43, 11.124], [9.126, 8.83, 7.769], [0.316, 6.854, 12.171], [10.117, 4.784, 8.493], [3.852, 3.66, 6.78], [1.049, 8.034, 7.835], [4.873, 8.367, 10.478], [8.272, 7.332, 5.768], [5.706, 0.946, 8.338], [7.623, 2.034, 10.188], [0.472, 10.084, 9.252], [5.2, 6.271, 7.394], [8.322, 10.027, 5.573], [3.523, 3.583, 8.34], [0.942, 0.814, 10.154], [2.29, 4.333, 12.375], [0.899, 3.973, 13.199], [6.728, 8.73, 12.278], [2.605, 4.09, 5.868], [10.39, 8.672, 8.771], [2.095, 0.394, 11.24], [8.272, 6.391, 11.426], [8.657, 1.778, 11.492], [10.482, 0.464, 15.11], [10.078, 3.15, 13.639], [1.323, 4.971, 6.242], [8.034, 4.657, 5.965], [4.728, 7.453, 6.389], [4.507, 6.543, 8.842], [7.152, 0.854, 9.089], [3.943, 8.838, 6.684], [2.406, 7.437, 10.226], [4.949, 4.838, 6.69], [10.11, 5.099, 10.082], [9.481, 3.463, 7.789], [6.614, 1.457, 5.892], [8.233, 0.871, 7.87], [0.058, 4.29, 5.503], [0.13, 9.454, 14.542], [6.27, 10.472, 17.311], [3.739, 7.81, 9.465], [1.112, 4.947, 7.87], [1.286, 8.006, 6.223], [10.078, 1.252, 10.951], [2.167, 3.976, 10.779], [4.82, 10.1, 6.258], [6.773, 6.34, 7.656], [9.003, 3.116, 12.39], [9.919, 7.791, 9.991], [9.26, 3.594, 6.172], [5.319, 1.043, 6.748], [2.81, 2.943, 9.655], [3.129, 0.529, 13.77], [3.11, 10.245, 12.373], [9.29, 6.03, 7.853], [9.034, 8.709, 6.144], [0.013, 8.662, 5.495], [8.076, 6.075, 6.772], [2.578, 8.879, 5.834], [1.52, 6.485, 5.745], [8.101, 0.973, 6.247], [6.9, 10.077, 10.057], [9.797, 6.496, 10.944], [5.565, 7.341, 15.866], [5.143, 5.789, 15.712], [3.565, 8.89, 8.264], [4.25, 2.17, 6.352], [4.813, 10.472, 11.946], [7.713, 0.937, 12.507], [6.827, 5.31, 23.799], [6.304, 7.958, 14.59], [4.115, 5.547, 23.899], [4.434, 9.374, 17.706], [7.993, 8.726, 18.878], [0.404, 2.268, 18.75], [8.95, 4.132, 19.621], [4.231, 1.644, 23.938], [8.139, 0.195, 23.941], [2.464, 9.203, 18.117], [6.403, 3.397, 20.365], [3.438, 5.408, 20.168], [8.908, 0.523, 15.671], [6.896, 7.237, 23.112], [1.332, 3.503, 22.33], [5.193, 7.26, 24.332], [10.412, 3.427, 23.918], [6.183, 3.05, 17.569], [2.255, 3.945, 20.603], [1.434, 0.572, 18.298], [2.923, 6.926, 21.312], [8.49, 10.114, 17.486], [8.249, 1.359, 21.563], [7.291, 6.497, 19.641], [9.489, 9.017, 23.734], [1.474, 10.367, 20.274], [6.64, 4.665, 18.76], [5.658, 2.095, 14.428], [9.33, 2.203, 19.967], [7.955, 7.995, 24.505], [8.242, 6.12, 21.968], [9.105, 5.047, 23.493], [5.622, 1.894, 22.505], [2.24, 8.382, 20.047], [2.645, 2.054, 22.857], [4.825, 5.334, 22.084], [2.419, 6.53, 18.85], [2.26, 4.96, 23.336], [2.909, 10.436, 24.098], [8.414, 8.951, 22.024], [6.317, 3.816, 22.351], [1.172, 0.868, 16.204], [3.186, 9.411, 21.785], [6.286, 7.672, 17.289], [10.188, 6.707, 23.978], [4.104, 8.874, 23.568], [7.082, 6.744, 12.92], [6.473, 8.493, 20.101], [4.562, 3.594, 24.413], [5.423, 10.455, 24.059], [7.95, 3.234, 23.397], [4.616, 8.383, 19.415], [0.486, 7.337, 20.63], [9.424, 6.114, 20.244], [6.25, 0.008, 20.298], [9.316, 1.739, 23.275], [7.71, 5.345, 17.133], [0.137, 0.289, 23.886], [8.538, 6.506, 14.192], [9.964, 7.607, 14.963], [6.759, 0.054, 22.433], [5.962, 1.435, 18.701], [0.655, 6.388, 15.859], [2.808, 7.287, 23.794], [1.618, 0.158, 22.365], [4.161, 8.227, 16.081], [1.224, 6.764, 22.587], [5.729, 8.708, 22.165], [0.199, 1.878, 21.663], [10.454, 5.045, 21.854], [0.766, 8.733, 22.701], [9.653, 6.441, 18.328], [2.747, 5.842, 12.635], [3.071, 2.279, 15.095], [6.616, 10.44, 14.165], [3.417, 3.398, 13.103], [2.747, 8.711, 12.606], [6.856, 4.08, 15.215], [10.283, 10.117, 18.159], [8.047, 7.131, 17.736], [4.784, 5.216, 18.725], [5.43, 2.794, 12.058], [4.004, 0.87, 18.191], [6.28, 4.929, 13.094], [2.033, 3.952, 16.5], [2.872, 6.054, 16.618], [0.134, 1.632, 13.969], [9.346, 3.704, 14.983], [8.783, 8.25, 16.443], [10.321, 4.411, 17.086], [8.093, 1.331, 18.664], [2.046, 7.271, 11.92]]}, "structure_after_r2SCAN": {"cell_angstrom": [10.5, 10.5, 30.0], "elements": "O O O Si O O Si Si O O O O O O Si O O Si Si O O O Si O O Si Si Si Si O O O Si Si O O O O O O O O O Si O Si O O O O O O Si Si Si O Si O Si O Si O O Si O Si Si O O O O O O O Hf Hf O O O Hf O O O Hf O Hf Hf O O O O Hf O Hf O O Hf O Hf O Hf O O Hf O Hf O O O O O O Hf O O O O Hf Hf Hf O O O O O Hf O Hf O O O Hf Hf Hf O O Hf O Hf O O O O O O La La O O La O Al O La O O O La O O O La O Al", "tags": "01010100010011000111100111110000001010000111001100110011100000001111001121211112211112222111111121111222212212222111221122211112121121122122112111111111111111111111", "positions_angstrom": [[1.491, 1.993, 9.117], [3.982, 2.114, 10.364], [9.067, 2.102, 5.611], [5.859, 9.38, 11.052], [9.126, 8.83, 7.769], [0.191, 6.851, 12.232], [10.117, 4.784, 8.493], [3.852, 3.66, 6.78], [1.049, 8.034, 7.835], [4.853, 8.302, 10.474], [8.272, 7.332, 5.768], [5.706, 0.946, 8.338], [7.584, 2.034, 10.168], [0.463, 10.092, 9.216], [5.2, 6.271, 7.394], [8.322, 10.027, 5.573], [3.523, 3.583, 8.34], [0.942, 0.803, 10.127], [2.303, 4.251, 12.392], [0.847, 3.857, 13.035], [6.762, 8.661, 12.162], [2.605, 4.09, 5.868], [10.39, 8.672, 8.771], [2.069, 0.327, 11.211], [8.199, 6.37, 11.206], [8.639, 1.724, 11.44], [10.505, 0.224, 14.781], [10.105, 2.958, 13.5], [1.323, 4.971, 6.242], [8.034, 4.657, 5.965], [4.728, 7.453, 6.389], [4.507, 6.543, 8.842], [7.152, 0.854, 9.089], [3.943, 8.838, 6.684], [2.387, 7.36, 10.229], [4.949, 4.838, 6.69], [10.16, 5.085, 10.089], [9.481, 3.463, 7.789], [6.614, 1.457, 5.892], [8.233, 0.871, 7.87], [0.058, 4.29, 5.503], [0.13, 9.211, 14.218], [6.268, 10.201, 16.876], [3.705, 7.789, 9.454], [1.112, 4.947, 7.87], [1.286, 8.006, 6.223], [10.067, 1.274, 10.873], [2.288, 3.993, 10.772], [4.82, 10.1, 6.258], [6.773, 6.34, 7.656], [8.919, 3.059, 12.354], [9.998, 7.793, 10.017], [9.26, 3.594, 6.172], [5.319, 1.043, 6.748], [2.81, 2.915, 9.629], [3.164, 0.462, 13.7], [3.118, 10.182, 12.309], [9.29, 6.03, 7.853], [9.034, 8.709, 6.144], [0.013, 8.662, 5.495], [8.076, 6.075, 6.772], [2.578, 8.879, 5.834], [1.52, 6.485, 5.745], [8.101, 0.973, 6.247], [6.903, 10.035, 9.99], [9.754, 6.474, 10.896], [5.549, 7.096, 15.605], [5.115, 5.561, 15.415], [3.565, 8.89, 8.264], [4.25, 2.17, 6.352], [4.804, 10.405, 11.859], [7.737, 0.805, 12.396], [6.8, 4.91, 23.387], [6.315, 7.736, 14.366], [4.088, 5.147, 23.487], [4.405, 9.137, 17.348], [8.014, 8.389, 18.506], [0.335, 1.935, 18.405], [8.944, 3.837, 19.194], [4.205, 1.244, 23.526], [8.112, -0.205, 23.529], [2.447, 8.93, 17.701], [6.496, 2.961, 19.962], [3.318, 5.043, 19.666], [8.939, 0.28, 15.371], [6.87, 6.837, 22.701], [1.306, 3.103, 21.918], [5.167, 6.86, 23.92], [10.386, 3.027, 23.506], [6.252, 2.762, 17.188], [2.173, 3.556, 20.167], [1.396, 0.254, 17.931], [2.896, 6.53, 20.869], [8.517, 9.772, 17.124], [8.216, 0.96, 21.168], [7.248, 6.177, 19.339], [9.463, 8.618, 23.322], [1.457, 9.996, 19.888], [6.683, 4.348, 18.41], [5.722, 1.944, 14.268], [9.262, 1.893, 19.605], [7.929, 7.595, 24.094], [8.216, 5.72, 21.556], [9.079, 4.647, 23.081], [5.596, 1.494, 22.094], [2.251, 8.031, 19.614], [2.619, 1.654, 22.445], [4.799, 4.934, 21.672], [2.369, 6.19, 18.343], [2.234, 4.56, 22.924], [2.883, 10.036, 23.686], [8.388, 8.551, 21.612], [6.29, 3.416, 21.939], [1.168, 0.643, 15.891], [3.158, 9.014, 21.38], [6.232, 7.424, 17.05], [10.162, 6.307, 23.567], [4.078, 8.474, 23.156], [6.933, 6.595, 12.67], [6.407, 8.1, 19.633], [4.536, 3.194, 24.001], [5.396, 10.055, 23.647], [7.924, 2.834, 22.985], [4.502, 8.083, 19.037], [0.488, 6.961, 20.237], [9.387, 5.813, 19.869], [6.218, -0.367, 19.866], [9.29, 1.339, 22.864], [7.67, 5.137, 16.79], [0.111, -0.111, 23.474], [8.381, 6.141, 13.904], [9.911, 7.314, 14.416], [6.732, -0.346, 22.021], [6.0, 1.155, 18.322], [0.52, 6.142, 15.419], [2.782, 6.887, 23.382], [1.592, -0.242, 21.953], [4.161, 8.016, 15.723], [1.198, 6.365, 22.175], [5.703, 8.308, 21.753], [0.156, 1.495, 21.254], [10.422, 4.652, 21.444], [0.74, 8.334, 22.29], [9.628, 6.184, 17.962], [2.607, 5.802, 12.741], [3.351, 2.085, 15.163], [6.672, 10.28, 14.08], [3.418, 3.349, 13.147], [2.752, 8.649, 12.565], [6.996, 3.945, 14.863], [10.3, 9.738, 17.79], [8.072, 6.877, 17.307], [4.838, 4.851, 18.455], [5.391, 2.644, 11.93], [4.001, 0.656, 17.751], [6.147, 4.792, 12.762], [2.104, 3.793, 16.243], [2.74, 5.958, 15.97], [0.1, 1.412, 13.659], [9.423, 3.43, 14.893], [8.723, 7.98, 15.992], [10.407, 4.128, 16.9], [8.095, 0.984, 18.294], [2.005, 7.228, 11.919]]}, "run_times": ["melt and quench of 2 cells with the learned potential PET-MAD, 64 runs (164 atoms): 2,437 to 4,564 s each on 4 vCPUs (AMD EPYC, Intel Xeon).", "r²SCAN relaxation, 128 runs (164 atoms): 139 to 1,220 s each on 16 vCPUs (AMD EPYC, Intel Xeon).", "HSE06 single point, 4 runs (164 atoms): 522 to 1,167 s each on 16 vCPUs (AMD EPYC, Intel Xeon)."]}